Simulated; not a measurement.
{"formula": "NaBaNbSe4", "space_group": "P2_1/m", "property": "spin–orbit splittings at the band edges", "method": {"name": "r²SCAN with spin–orbit coupling", "program": "dft", "known_error": "In our tests on 11 semiconductors with no atom heavier than tellurium, r²SCAN's split-off energies were typically 5% under the measured ones (in Carrier and Wei, arXiv:cond-mat/0403409), while its gaps are usually too narrow, and its spin splittings have had only one test against measurement (Sakano et al., arXiv:1205.3005)."}, "notes": ["The bands, and so the gap, were made self-consistent with spin–orbit coupling, with no atom moved.", "The crystal has an inversion, which with time reversal keeps every level twofold, so no band's spins are split.", "Coordinates of k are in the reciprocal axes of the conventional cell.", "The remaining notes are on the crystal's structure and ground state.", "The gap in r²SCAN+rVV10 is typically 20 to 30% too narrow, by our tests."], "values": {"r²SCAN_gap_without_the_coupling_eV": 1.74, "r²SCAN_gap_with_the_coupling_eV": 1.73, "valence_top_at": "near k = (0.48, 0, −0.38)", "conduction_bottom_at": "Γ", "valence_spin_splitting_meV": 0, "valence_spin_splitting_coefficient_α_eV_Å": 0, "conduction_spin_splitting_meV": 0, "conduction_spin_splitting_coefficient_α_eV_Å": 0}, "structure": {"cell": {"a": 7.041, "b": 7.104, "c": 8.801, "beta": 107.75}, "sites": [["Na", "2e", 0.232, 0.25, 0.0526], ["Ba", "2e", 0.2585, 0.25, 0.5643], ["Nb", "2e", 0.7769, 0.25, 0.1854], ["Se", "2e", 0.5855, 0.25, 0.3711], ["Se", "2e", 0.5856, 0.25, 0.9128], ["Se", "4f", -0.0047, 0.0102, 0.7558]], "relaxed_in": "r²SCAN+rVV10", "starting_structure": "a calculated one from the Alexandria database"}, "ground_state": {"method": "r²SCAN+rVV10", "program": "dft", "energy_above_hull_meV_per_atom": 17, "magnetic_order": "none"}, "notes_on_the_results": {"notes": ["Without the coupling, neither edge is a threefold level that lies clear of the other bands, so no split-off energy is given."]}, "run_times": {"this_property": ["r²SCAN single point (14 atoms, 24 k-points): 15 s on 4 vCPUs (Intel Xeon).", "r²SCAN single point (14 atoms, 96 k-points): 6 s on 16 vCPUs (AMD EPYC).", "r²SCAN single point with band energies (14 atoms, 24 k-points, bands at 73 k-points): 9 s on 16 vCPUs (AMD EPYC).", "r²SCAN single point with band energies (14 atoms, 24 k-points, bands at 20 k-points): 26 s on 4 vCPUs (Intel Xeon).", "r²SCAN+SOC single point with band energies (14 atoms, 24 k-points, with a search for the band edges over many further k-points): 27 s on 16 vCPUs (Intel Xeon).", "Together these used 14 vCPU-minutes."]}}